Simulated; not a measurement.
{"formula": "Sc4MnAl3", "space_group": "Pmmm", "property": "orbital make-up of the electronic states", "method": {"name": "r²SCAN, with Löwdin's projections of the states", "program": "our DFT code", "known_error": "In our tests on 61 crystals, our DFT code and VASP agreed within 0.05 eV on a centre and 1 point on a share nine times in ten, but another choice of orbitals often changes a share by 10 to 60% of itself, and typically moves a centre by 0.1 eV, or by 0.3 for an early metal's d and 0.7 for a metal's p."}, "notes": ["Our DFT code projects the states on free atoms' orbitals, made orthogonal by Löwdin's method, and our own script averages over energy, so counts and shares are approximate.", "A shell's centre is the mean energy of the middle 80% of its filled states, over all its element's atoms, and its marks are the means around their 10% and 90% points. Its count includes its share of the bonds, so a formally empty shell has one too.", "Energies are from the Fermi level, and states are counted down to −12 eV, or −17 for Sc 3d and Al 3p. A shell may have gaps between its marks, so its centre is a mean and needn't be a level. Weight in a distant band can pull a mark far out, and the centre too.", "Densities of states are of both spins, and are converged to about 5%, except beside narrow peaks and in dips. Those at the Fermi level are averaged over about 0.1 eV, so beside a steep edge they take in its tail.", "The rest of the states lies in shells that aren't named, such as most elements' outer s, or in no orbital, as between the atoms. Most metals' empty p shells aren't projected on, so their neighbours' counts and shares take in part of that weight.", "The d shell of Sc is wide enough to take in part of the neighbours' states, so its weight in the filled states and at the Fermi level can be too high.", "The remaining notes are on the crystal's structure and ground state.", "r²SCAN can give a metal moments that are too large, or that the real one lacks, and can choose the wrong order."], "caution": "The crystal's structure or ground state is in some doubt; see the notes after the results.", "structure": {"cell": {"a": 3.373, "b": 4.789, "c": 9.571}, "sites": [["Sc", "1a", 0, 0, 0], ["Sc", "1c", 0, 0, 0.5], ["Sc", "2r", 0, 0.5, 0.247], ["Mn", "1f", 0.5, 0.5, 0], ["Al", "1h", 0.5, 0.5, 0.5], ["Al", "2s", 0.5, 0, 0.2477]], "relaxed_in": "r²SCAN", "starting_structure": "a calculated one from the Alexandria database"}, "values": {"filled_shells": {"Sc 3d": {"electrons_per_atom": 2.0, "centre_eV": -1.66, "lower_mark_eV": -4.3, "upper_mark_eV": -0.3}, "Mn 3d": {"electrons_per_atom": 5.5, "centre_eV": -3.1, "lower_mark_eV": -3.7, "upper_mark_eV": -1.1}, "Al 3p": {"electrons_per_atom": 2.5, "centre_eV": -2.46, "lower_mark_eV": -5.4, "upper_mark_eV": -0.8}}, "states_at_the_fermi_level_per_eV_per_atom": 0.58, "mean_states_per_eV_per_atom_in_ranges_from_the_fermi_level": {"−1.5 to 0 eV": 0.63, "−0.3 to 0 eV": 0.61, "0 to 0.3 eV": 0.55, "0 to 1.5 eV": 0.96}, "shares_at_the_fermi_level_percent": {"Sc 3d": 56, "Mn 3d": 22, "Al 3p": 12, "the rest": 10}, "states_at_the_fermi_level_per_eV_per_atom_of_its_element": {"Sc 3d": 0.65, "Mn 3d": 1.01, "Al 3p": 0.19}}, "ground_state": {"method": "r²SCAN", "program": "our DFT code", "energy_above_hull_meV_per_atom": 33, "magnetic_order": "antiferromagnetic", "kind_of_order_is_decided_in_this_method": false}, "notes_on_the_results": {"notes": ["Within 1.5 eV of the Fermi level the density of states, per eV and atom and averaged over about 0.1 eV, is highest (1.57) at +1.45 eV. Within 1.5 eV of the Fermi level it is lowest (0.48) at −1.05 eV.", "The remaining notes are on the crystal's structure and ground state.", "The magnetic order is undecided, since the lowest states are too close to rank with confidence."]}, "run_times": {"this_property": ["Our DFT code, r²SCAN single point with density of states (16 atoms, 264 k-points, 1,064-point k-mesh for the density of states, spin-polarised): 1.7 min on 16 vCPUs (Intel Xeon)."]}}